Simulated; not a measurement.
{"material": "P4₂/mnm TiO₂(100) on Fm-3m HfN(100)", "what": "A dielectric film's permittivity, and the inverse capacitance of its ideal interface, calculated in r²SCAN+rVV10", "check_against_measurements": "The interface capacitance from this method failed its check against measurements, so it is only an ideal, abrupt interface's and shouldn't be taken for a real device's. On six measured capacitors it did worse than guessing, being about 60 m²/F too low for two of amorphous Al₂O₃, for which sapphire stood in, and from 7 too low to 9 too high for the others. The permittivities were far better than guessing, but also missed the bars that were set beforehand: the static one through a few crystals with soft modes, and the electronic one narrowly.", "cell": {"method": "Both lattices are from r²SCAN+rVV10 in VASP, and the electrode is strained to fit the film. This is the pair's smallest fit, whose faces needn't be those that would grow. The learned potential PET-MAD, with D3's dispersion, relaxed 32 placings and chose the endings and how the two lie. r²SCAN+rVV10 in our DFT code then relaxed the stack to 0.01 eV/Å, within any symmetry that it nearly had, and with the electrode's last 3 Å held where that potential left it. The DFT runs have no spin. It wasn't searched for unstable modes, and nothing tests whether the two would react.", "film": {"bulk_lattice_lengths_A": [4.587, 4.587, 2.957], "atoms": 90, "thickness_between_outer_atoms_A": 22.8, "plane_at_the_interface_before_relaxing": "3 O"}, "electrode": {"bulk_lattice_lengths_A": [4.514, 4.514, 4.514], "atoms": 40, "thickness_between_outer_atoms_A": 9.3, "plane_at_the_interface_before_relaxing": "4 Hf and 4 N", "strain_in_the_plane": "+1.6% and −1.7%"}, "shortest_distance_across": "2.06 Å, from the electrode's Hf to the film's O"}, "with_frozen_ions": {"method": "r²SCAN+rVV10, with electrons and then holes drawn in by a charged sheet over the film. The ions are frozen.", "program": "our DFT code", "no_value": "The gate changed the filling of the film's own levels by more than our limit, which is 2% of the added carriers, with both electrons and holes. That says nothing of a real stack's leakage, since this functional's gaps are too narrow and the levels may belong to the film's cut faces."}, "bulk_crystal": {"method": "The dielectric response of the film's bulk crystal in r²SCAN+rVV10, along the film's normal, at 0 K and in a fixed cell", "program": "our DFT code", "known_error": "Against measurements, the electronic value was 5% too high on average (41 crystals). The static one was a median of 5% off (43), but up to 60% too high where a mode is soft, and over three times too high in rutile.", "warnings": ["Some of these results are doubtful; see the notes after them."], "pressure_at_this_lattice_GPa": -1.0, "static_permittivity": 311.0, "electronic_permittivity": 6.61, "notes_on_the_results": {"warnings": ["The static dielectric tensor may be off by 0.2% because a polar mode is soft. Rerun with .accuracy('high') and without any SCF tolerance, then compare the two tensors."]}}, "structure": {"about": "As relaxed above. The first 90 atoms are the film's.", "cell_in_the_plane_A": [[0.0, 4.587], [-8.872, 0.0]], "symbols": "O Ti O O Ti O O Ti O O Ti O O Ti O O Ti O O Ti O O Ti O O Ti O O Ti O O Ti O O Ti O O Ti O O Ti O O Ti O O Ti O O Ti O O Ti O O Ti O O Ti O O Ti O O Ti O O Ti O O Ti O O Ti O O Ti O O Ti O O Ti O O Ti O O Ti O Hf N Hf N Hf N Hf N Hf N Hf N Hf N Hf N Hf N Hf N Hf N Hf N Hf N Hf N Hf N Hf N Hf N Hf N Hf N Hf N", "positions_A": "-5.92 1.67 39.95; -4.44 2.17 38.98; -5.92 3.37 38.19; -4.44 0.98 37.60; -5.92 4.52 36.74; -4.44 3.70 35.85; -5.92 1.42 35.31; -4.44 2.25 34.42; -5.92 3.22 33.53; -4.44 0.91 33.02; -5.92 -0.03 32.15; -4.44 3.68 31.23; -5.92 1.39 30.72; -4.44 2.28 29.86; -5.92 3.19 28.93; -4.44 0.90 28.43; -5.92 -0.03 27.58; -4.44 3.68 26.63; -5.92 1.38 26.13; -4.44 2.29 25.30; -5.92 3.18 24.32; -4.45 0.89 23.82; -5.92 -0.03 23.02; -4.44 3.69 21.99; -5.92 1.38 21.48; -4.42 2.29 20.74; -5.92 3.21 19.67; -4.48 1.00 19.07; -5.92 4.40 18.39; -4.27 3.81 17.26; -2.96 1.67 39.95; -1.48 2.17 38.98; -2.96 3.37 38.19; -1.48 0.98 37.60; -2.96 4.52 36.74; -1.48 3.70 35.85; -2.96 1.42 35.31; -1.48 2.25 34.42; -2.96 3.22 33.53; -1.48 0.91 33.02; -2.96 -0.03 32.15; -1.48 3.68 31.23; -2.96 1.39 30.72; -1.48 2.28 29.86; -2.96 3.19 28.93; -1.48 0.90 28.42; -2.96 -0.02 27.58; -1.48 3.68 26.63; -2.96 1.38 26.12; -1.48 2.29 25.30; -2.96 3.19 24.33; -1.48 0.91 23.82; -2.95 -0.02 23.03; -1.48 3.70 22.03; -3.00 1.41 21.55; -1.48 2.29 20.74; -2.94 3.18 19.65; -1.48 0.85 19.47; -2.98 0.05 18.53; -1.48 0.32 17.19; 0.00 1.67 39.95; -7.39 2.17 38.98; -8.87 3.37 38.19; -7.39 0.98 37.60; 0.00 4.52 36.74; -7.39 3.70 35.85; -8.87 1.42 35.31; -7.39 2.25 34.42; 0.00 3.22 33.53; -7.39 0.91 33.02; 0.00 -0.03 32.15; -7.39 3.68 31.23; 0.00 1.39 30.72; -7.39 2.28 29.86; 0.00 3.19 28.93; -7.39 0.90 28.43; 0.00 -0.02 27.58; -7.39 3.68 26.63; 0.00 1.38 26.12; -7.39 2.29 25.30; 0.00 3.19 24.33; -7.38 0.89 23.82; -0.01 -0.02 23.03; -7.39 3.69 21.99; -8.83 1.41 21.55; -7.41 2.29 20.74; -0.02 3.18 19.65; -7.35 1.00 19.07; -8.85 0.05 18.53; -7.56 3.81 17.26; -3.70 3.36 6.20; -3.70 1.06 6.00; -3.70 1.06 8.36; -3.70 3.36 8.35; -3.69 3.36 10.58; -3.69 1.06 10.61; -3.67 1.07 12.86; -3.70 3.36 12.92; -3.76 3.37 15.31; -3.70 1.10 15.13; -8.13 3.36 6.20; -8.13 1.06 6.00; -8.13 1.06 8.36; -8.13 3.36 8.35; -8.14 3.36 10.58; -8.14 1.06 10.61; -8.16 1.07 12.86; -8.13 3.36 12.92; -8.08 3.37 15.31; -8.13 1.10 15.13; -5.92 1.06 6.20; -5.92 3.36 6.00; -5.92 3.36 8.36; -5.92 1.06 8.35; -5.92 1.07 10.62; -5.92 3.36 10.59; -5.92 3.36 12.82; -5.92 1.07 12.85; -5.92 1.08 14.96; -5.92 3.36 15.01; -1.48 1.06 6.20; -1.48 3.36 6.00; -1.48 3.36 8.36; -1.48 1.06 8.35; -1.48 1.06 10.61; -1.48 3.36 10.63; -1.48 3.34 12.88; -1.48 1.05 12.92; -1.48 1.04 15.23; -1.48 3.27 15.08"}, "run_times": ["structure search with the learned potential PET-MAD and D3 (130 atoms): 216 s on 16 vCPUs (AMD EPYC).", "r²SCAN+rVV10 relaxation of the stack in our DFT code (130 atoms): 425 s on 16 vCPUs (AMD EPYC).", "r²SCAN+rVV10 gating of the stack with frozen ions in our DFT code, 2 runs (130 atoms): 606 to 679 s each on 16 vCPUs (AMD EPYC).", "r²SCAN+rVV10 dielectric response of the bulk crystal in our DFT code (6 atoms): 30 s on 16 vCPUs (Intel Xeon)."]}